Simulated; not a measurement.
{"formula": "Pd4Cu3Ga2", "space_group": "P-3m1", "property": "optical response and colour of a metal", "method": {"name": "r²SCAN", "program": "dft", "known_error": "In our tests on 21 metals, its reflectance near 633 nm missed the measured one by 4 percentage points in the median, but by 19 to 28 in copper, TiN and AuAl₂, and in an earlier test by 38 in VN."}, "notes": ["The spectrum is that of independent particles, without local fields or spin–orbit coupling. The free electrons' damping isn't calculated, but taken as 0.1 eV. The transitions between bands are smeared by 0.1 eV, and their lifetimes, which would smooth peaks and dips, are left out.", "A reflectance is a flat surface's at normal incidence, and the colour is that of its mirror reflection in daylight. They and ε are means over polarisations. The film is free-standing and has that mean ε, and the sunlight is AM1.5G. The sphere is far smaller than the wavelength, and a value for a range is a mean over photon energy.", "r²SCAN puts the filled d bands of Cu too high, so any transitions from them begin too low, in a true metal by some tenths of an eV.", "The lowest plasmon is taken as the first energy at which ε₁ rises through zero with an ε₂ under 2, or under 5 if that zero is sharp. The strongest peak of energy loss can lie far higher. Over 8 eV ε₁ often grazes zero, so the plasmon can be many eV wide, and another zero could have counted. Its energy hasn't been tested against measurement."], "values": {"unscreened_plasma_energy_of_free_electrons_eV": 5.99, "least_unscreened_plasma_energy_over_polarisations_eV": 3.99, "polarisation_of_plasmon_and_onset": "across c", "lowest_plasmon_eV": 12.9, "interband_onset_eV": null, "reflectance_percent": {"450 nm": 50, "550 nm": 59, "633 nm": 66, "650 nm": 67}, "permittivity_at_633_nm": {"ε1": -9.5, "ε2": 11}, "interband_ε2": {"0.5 eV": 57, "0.75 eV": 49, "1 eV": 44, "1.25 eV": 28, "1.5 eV": 16, "2 eV": 11, "3 eV": 7.1, "5 eV": 6.5}, "plasmonic_quality_−ε1/ε2_at_633_nm": 0.83, "colour_CIELAB": {"L*": 82, "a*": 1, "b*": 9, "C*": 9}, "sunlight_absorbed_by_an_opaque_piece_percent": 31, "daylight_through_a_10_nm_film_percent": 36, "width_of_hyperbolic_range_eV": 0.0, "absorption_of_a_small_sphere_in_water_um2_per_um3": {"400 to 700 nm": 27, "700 to 1350 nm": 3.7}, "mean_interband_ε2_from_800_to_2500_nm": 39}, "structure": {"cell": {"a": 4.207, "c": 7.92}, "sites": [["Pd", "2c", 0, 0, 0.3246], ["Pd", "2d", "1/3", "2/3", 0.1112], ["Cu", "1a", 0, 0, 0], ["Cu", "2d", "1/3", "2/3", 0.4631], ["Ga", "2d", "1/3", "2/3", 0.7774]], "relaxed_in": "r²SCAN", "starting_structure": "a calculated one from the Alexandria database"}, "ground_state": {"method": "r²SCAN", "program": "dft", "energy_above_hull_meV_per_atom": 25, "magnetic_order": "none"}, "notes_on_the_results": {"notes": ["The free electrons' plasma energy is 5.99 eV (6.8 across c and 4.0 along c). The plasmon is given for light polarised across c, where the crystal conducts best. That polarisation's ε₁ first rises through zero at 4.16 eV, but with an ε₂ of 6.2 that is too damped to count as a plasmon. The lowest zero that is sharp, or has little loss, is the plasmon at 12.90 eV.", "For light polarised across c, the ε₂ of the transitions between bands is already over 1 at 0.3 eV, the lowest energy that is looked at, so no onset is given. A clear window, in which it stays under 1 just above the plasmon, is looked for only where the plasmon lies under 5 eV.", "The absorption of a small sphere of it in water has no strong, clear peak between 0.5 and 5 eV, but rises to 56 μm² per μm³ by 5 eV. The sphere's plasmon needs ε₁ near −3.5 and a small ε₂.", "From 5.34 eV to 6.42 eV, ε₁ is negative for one polarisation and positive for another, and that is the widest of several such stretches. But to count as hyperbolic it has to be larger in size than ε₂ in both, and no such range is 0.05 eV wide. Within that stretch it comes nearest at 5.84 eV, where ε is −0.55 + 5.5i across c and 0.78 + 5.6i along c."]}, "run_times": {"this_property": ["r²SCAN single point with independent-particle optics (9 atoms, 576 k-points, 138 bands, k·p interpolation between the k-points): 96 s on 4 vCPUs (AMD EPYC)."]}}